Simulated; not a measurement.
{"formula": "BaSr2CaAg", "space_group": "P4/mmm", "property": "electric field gradients and quadrupole couplings", "method": {"name": "r²SCAN", "program": "dft", "known_error": "These runs use the DFT code's usual PAW data, as the ground state did."}, "notes": ["The gradients are for atoms at rest. Vzz is the tensor's principal value of largest size. A coupling is the size of eQVzz/h, for the isotope's tabulated quadrupole moment Q (Stone, IAEA, INDC(NDS)-0833, 2021).", "The gradients are those of the magnetic state, whose order, uneven filling of the orbitals or slight distortion can give a site a gradient or an asymmetry that the structure's symmetry forbids. Where it makes a site's atoms differ, the largest is given. An NQR line leaves out the hyperfine field of that order, which would split it."], "caution": "Some of these results are doubtful; see the notes after them.", "values": {"sites": {"Ba": {"Vzz_1e21_V_per_m2": 0.46, "asymmetry": 0.0, "Vzz_axis": "along c", "isotope": "137Ba", "quadrupole_coupling_size_MHz": 2.65, "highest_NQR_line_MHz": 1.33}, "Sr": {"Vzz_1e21_V_per_m2": -7.61, "asymmetry": 0.03, "isotope": "87Sr", "quadrupole_coupling_size_MHz": 56.1, "highest_NQR_line_MHz": 9.35}, "Ca": {"Vzz_1e21_V_per_m2": -3.68, "asymmetry": 0.0, "isotope": "43Ca", "quadrupole_coupling_size_MHz": 3.63, "highest_NQR_line_MHz": 0.778}, "Ag": {"Vzz_1e21_V_per_m2": -2.14, "asymmetry": 0.0}}}, "structure": {"cell": {"a": 6.3, "c": 6.074}, "sites": [["Ba", "1a", 0, 0, 0], ["Sr", "2e", 0, 0.5, 0.5], ["Ca", "1c", 0.5, 0.5, 0], ["Ag", "1d", 0.5, 0.5, 0.5]], "relaxed_in": "r²SCAN", "starting_structure": "a calculated one from the Alexandria database"}, "ground_state": {"method": "r²SCAN", "program": "dft", "energy_above_hull_meV_per_atom": null, "magnetic_order": "ferromagnetic"}, "notes_on_the_results": {"notes": ["At Ba, a coarser mesh of k-points changes the gradient by 8%.", "At Sr, Ca and Ag, a coarser mesh of k-points may change the gradient by up to a quarter, or by 0.04 × 10²¹ V/m² where it is small.", "The remaining notes are on the crystal's structure and ground state.", "DFT often gives a metal weak moments that the real one lacks, so this one's may not be real.", "We don't give the energy above the hull, which is in doubt."]}, "run_times": {"this_property": ["r²SCAN single point with electric field gradients (5 atoms, 1,620 k-points, spin-polarised): 5.2 min on 4 vCPUs (Intel Xeon).", "r²SCAN single point with electric field gradients on a coarser k-mesh as a check (5 atoms, 768 k-points, spin-polarised): 2.1 min on 4 vCPUs (Intel Xeon).", "Together these used 29 vCPU-minutes."]}}